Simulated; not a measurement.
{"formula": "CaAu2Sn", "space_group": "Fm-3m", "property": "band gap", "method": {"name": "HSE06, without phonons or spin–orbit coupling", "program": "dft", "known_error": "In our tests HSE06 closed several narrow gaps, of up to 0.3 eV, and an optical one of 0.75 eV. A zero can also be false where the real crystal has a lower symmetry."}, "values": {"band_gap_eV": 0.0, "band_gap_with_spin_orbit_eV": null}, "structure": {"cell": {"a": 7.016}, "sites": [["Ca", "4a", 0, 0, 0], ["Au", "8c", 0.25, 0.25, 0.25], ["Sn", "4b", 0.5, 0.5, 0.5]], "relaxed_in": "r²SCAN", "starting_structure": "a calculated one from the Open Quantum Materials Database"}, "ground_state": {"method": "r²SCAN", "program": "dft", "energy_above_hull_meV_per_atom": 52, "band_gap_eV": 0.0, "band_gap_with_spin_orbit_eV": 0.0, "magnetic_order": "none"}, "notes_on_the_results": {"notes": ["HSE06 with spin–orbit coupling wasn't run, since so plain a metal would have no gap with it either.", "The remaining notes are on the crystal's structure and ground state.", "Another structure of this formula, one from Alexandria in space group P6_3/mmc, lies 32 meV per atom below the crystal."]}, "run_times": {"this_property": ["HSE06 single point with band energies (4 atoms, 6×6×6 k-mesh, bands at 4 k-points): 11 s on 16 vCPUs (AMD EPYC)."]}}